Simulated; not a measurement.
{"formula": "C13SbN2H11Br2", "space_group": "Cm", "property": "band gap", "method": {"name": "HSE06, without phonons or spin–orbit coupling, but for the values that name the coupling", "program": "dft", "known_error": ""}, "notes": ["HSE06's band edges were sought on its k-mesh, at points where the ground state's bands lie at or near their edges, and where its own levels pointed to a narrower gap. So a place that symmetry doesn't fix is usually taken from those bands, and is only rough.", "The change that spin–orbit coupling makes to the gap is from HSE06 made self-consistent with it.", "Coordinates of k are in the reciprocal axes of the conventional cell."], "structure": {"cell": {"a": 7.69, "b": 16.562, "c": 5.508, "beta": 98.53}, "sites": [["N", "4b", 0, 0.0825, 0], ["H", "2a", 0.4899, 0, 0.9885], ["H", "4b", 0.0667, 0.1909, 0.858], ["H", "4b", 0.1468, 0.4253, 0.5983], ["H", "4b", 0.2328, 0.2961, 0.4175], ["H", "4b", 0.3589, 0.054, 0.176], ["H", "4b", 0.3944, 0.2266, 0.1164], ["C", "2a", 0.3673, 0, 0.0655], ["C", "4b", 0.2205, 0.459, 0.4788], ["C", "4b", 0.3063, 0.3303, 0.2989], ["C", "4b", 0.3105, 0.4149, 0.3133], ["C", "4b", 0.3961, 0.2917, 0.1344], ["C", "4b", 0.4088, 0.4569, 0.1558], ["C", "4b", 0.4925, 0.3374, 0.9878], ["Sb", "2a", 0.1609, 0, 0.7597], ["Br", "4b", 0.3246, 0.1426, 0.6194]], "relaxed_in": "r²SCAN+rVV10", "starting_structure": "a measured one from the Crystallography Open Database"}, "values": {"band_gap_eV": 2.87, "gap_type": "indirect", "valence_top_at": "zone-boundary point k = (0, 1, 0.5)", "conduction_bottom_at": "Γ", "least_direct_gap_eV": 2.98, "least_direct_gap_at": "near k = (0.14, 0.03, 0.16)", "band_gap_with_spin_orbit_eV": 2.85, "least_direct_gap_with_spin_orbit_eV": 2.95}, "ground_state": {"method": "r²SCAN+rVV10", "program": "dft", "energy_above_hull_meV_per_atom": 202, "band_gap_eV": 2.19, "band_gap_with_spin_orbit_eV": 2.17, "magnetic_order": "none"}, "run_times": {"this_property": ["HSE06 single point with band energies, 2 runs (29 atoms): 17 s (12 k-points, bands at 2 k-points) and 52 s (36 k-points, bands at 5 k-points) on 16 vCPUs (Intel Xeon).", "HSE06+SOC single point with band energies (29 atoms, 12 k-points, bands at 2 k-points): 3.3 min on 16 vCPUs (Intel Xeon).", "Together these used 72 vCPU-minutes."]}}